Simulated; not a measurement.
{"material": "amorphous Nd₀.₆Sc₀.₄O₁.₂₉N₀.₁₄ on monolayer WSe₂", "family": "amorphous insulators on monolayer channels", "design": {"channel": "WSe2", "host": "Nd", "guest": "Sc", "share": 0.4, "nitrogen": 0.1}, "what": "one cell of amorphous Nd₀.₆Sc₀.₄O₁.₂₉N₀.₁₄", "formula": "Nd24Sc16N6O51", "method": "Quenched from the melt with the learned potential PET-MAD, which also gave the vibrations, and relaxed with its cell in r²SCAN (our DFT code). The gap with vibrations is from one snapshot, so its difference from the gap at rest is noisy. A gap is at Γ. It passes over one filled level for every 20 anions, and up to as many empty ones that are spread over fewer than ten atoms. The optical permittivity is from r²SCAN in VASP.", "check_against_measurements": {"summary": "This method failed its check, against 20 barriers for holes by photoemission on MoS₂ and WS₂ of one or more layers. A change of insulator was 1.31 eV off (root mean square), where 0.5 was allowed and predicting no change gives 1.28. The values were 1.0 eV off, and the worst, one each of TiO₂ and ZnO, 2.5 eV. Three changes of channel on silica were 0.95 eV off, against 0.57. Six conduction edges by internal photoemission were from 0.4 eV too low to 1.4 eV too high. These figures are from before hydrogen was tethered to the anions in the melt. The channel's gap, which the barrier for electrons subtracts, is unchecked, as are the density, the permittivity and the bonds.", "properties": {}}, "known_limit": "Where our DFT code holds a lanthanide's 4f shell in the core, it uses pslibrary's PAW files with an added f projector. That projector was set by agreement with VASP, so a repeat in VASP isn't wholly independent.", "caveats": ["The learned potential treated Nd as La. DFT has Nd with its 4f shell in the core, so the edges leave out any 4f levels.", "By our own rule, a cell is partly crystallised if its cations' strongest Bragg peak is over half a perfect crystal's. Glassy ones have 0.15 to 0.4 of it, and some lie between.", "The hybrid's gaps of these glasses can miss those of real films by about 2 eV either way. Silica's is 9.9 eV against a measured 8.9 (Afanas'ev and Stesmans, 2000)."], "quench_ps": 13.8, "partly_crystallised": false, "density_g_cm3": 5.42, "optical_permittivity_zz": 4.261, "gap_ev": {"r2scan": 3.0, "hse06": 3.834, "dielectric_dependent_pbe0": 4.452, "dielectric_dependent_pbe0_with_vibrations": 4.312}, "cations": {"Nd": {"anions_around": 6.292, "median_bond_angstrom": 2.427}, "Sc": {"anions_around": 5.062, "median_bond_angstrom": 2.061}}, "largest_force_left_ev_angstrom": 0.028, "structure_from_learned_potential": {"lattice_angstrom": [[11.737, 0.0, 0.0], [0.0, 11.737, 0.0], [0.0, 0.0, 11.737]], "sites_fractional": [["Nd", 0.6855, 0.1907, 0.5819], ["O", 0.7144, 0.4329, 0.9554], ["Nd", 0.025, 0.1078, 0.0084], ["O", 0.6014, 0.1602, 0.111], ["O", 0.4579, 0.2786, 0.8711], ["O", 0.2664, 0.5814, 0.2348], ["Nd", 0.3904, 0.1471, 0.1484], ["Nd", 0.3791, 0.4196, 0.295], ["Nd", 0.2893, 0.915, 0.958], ["Nd", 0.7146, 0.7307, 0.2436], ["Nd", 0.6512, 0.2445, 0.9373], ["Sc", 0.9357, 0.3279, 0.4965], ["Sc", 0.2616, 0.6272, 0.8751], ["O", 0.9867, 0.3098, 0.3395], ["O", 0.2326, 0.3039, 0.1864], ["O", 0.4781, 0.9273, 0.401], ["Sc", 0.5005, 0.7396, 0.4565], ["O", 0.6159, 0.6436, 0.8637], ["Nd", 0.9684, 0.2724, 0.7644], ["O", 0.334, 0.3836, 0.6701], ["O", 0.4846, 0.11, 0.6246], ["N", 0.934, 0.8409, 0.6581], ["O", 0.2586, 0.4547, 0.4566], ["O", 0.2521, 0.1463, 0.9675], ["Sc", 0.3434, 0.5499, 0.5745], ["N", 0.8232, 0.3552, 0.1602], ["Nd", 0.7941, 0.1669, 0.2184], ["Sc", 0.6481, 0.9597, 0.3917], ["O", 0.1656, 0.6265, 0.6015], ["Sc", 0.1971, 0.3284, 0.5762], ["O", 0.0389, 0.3042, 0.9543], ["N", 0.4243, 0.9548, 0.102], ["O", 0.3829, 0.6139, 0.7372], ["O", 0.0054, 0.0976, 0.2157], ["O", 0.8846, 0.647, 0.875], ["Nd", 0.3513, 0.0899, 0.4501], ["O", 0.7646, 0.2117, 0.7713], ["O", 0.8856, 0.4478, 0.7712], ["N", 0.3109, 0.7198, 0.015], ["Sc", 0.106, 0.9535, 0.2265], ["Nd", 0.7976, 0.0191, 0.8079], ["O", 0.1299, 0.542, 0.9518], ["Sc", 0.4444, 0.428, 0.7917], ["O", 0.0087, 0.5436, 0.1898], ["Nd", 0.2255, 0.3575, 0.9965], ["O", 0.6201, 0.7672, 0.0701], ["O", 0.3652, 0.4925, 0.9313], ["Nd", 0.7025, 0.5246, 0.493], ["O", 0.2221, 0.9716, 0.5627], ["O", 0.9316, 0.5252, 0.4625], ["Sc", 0.1286, 0.2082, 0.2927], ["O", 0.0461, 0.391, 0.616], ["O", 0.6964, 0.9685, 0.6314], ["O", 0.4231, 0.2296, 0.3314], ["O", 0.8055, 0.8688, 0.9379], ["O", 0.1822, 0.7753, 0.8168], ["O", 0.7116, 0.938, 0.2384], ["Nd", 0.2829, 0.8097, 0.6448], ["O", 0.3278, 0.7136, 0.4657], ["O", 0.8247, 0.1167, 0.0043], ["O", 0.1432, 0.7948, 0.2827], ["N", 0.5129, 0.5818, 0.5315], ["Nd", 0.1389, 0.6758, 0.1158], ["O", 0.3687, 0.9543, 0.7768], ["Nd", 0.9781, 0.5853, 0.6538], ["Nd", 0.9921, 0.8186, 0.8525], ["Sc", 0.9025, 0.4555, 0.2837], ["O", 0.7407, 0.6464, 0.6567], ["Nd", 0.1487, 0.6194, 0.396], ["Sc", 0.693, 0.4624, 0.1402], ["O", 0.5086, 0.8058, 0.6346], ["Nd", 0.3635, 0.8419, 0.2522], ["O", 0.1776, 0.2088, 0.4564], ["Nd", 0.0479, 0.0318, 0.6105], ["O", 0.7095, 0.1129, 0.4047], ["Nd", 0.6224, 0.964, 0.0523], ["Sc", 0.5309, 0.9671, 0.7069], ["O", 0.1604, 0.2011, 0.6966], ["Nd", 0.9273, 0.4773, 0.0006], ["N", 0.2417, 0.0455, 0.2709], ["O", 0.7668, 0.3451, 0.4971], ["O", 0.004, 0.0366, 0.8178], ["O", 0.6011, 0.0275, 0.8539], ["O", 0.0996, 0.9094, 0.0559], ["O", 0.9158, 0.1788, 0.5844], ["Sc", 0.7721, 0.8123, 0.6029], ["O", 0.5198, 0.4553, 0.1564], ["O", 0.6955, 0.793, 0.4458], ["O", 0.7811, 0.6089, 0.0898], ["Nd", 0.4788, 0.623, 0.0519], ["Sc", 0.7309, 0.5141, 0.8046], ["Nd", 0.3356, 0.1559, 0.7748], ["O", 0.7387, 0.5341, 0.3006], ["Sc", 0.5503, 0.6503, 0.6969], ["O", 0.5191, 0.7125, 0.2829], ["O", 0.5987, 0.4541, 0.7216], ["Sc", 0.7429, 0.713, 0.9579]]}, "structure_after_r2scan": {"lattice_angstrom": [[11.171, -0.238, 0.077], [-0.238, 11.737, -0.011], [0.077, -0.011, 11.878]], "sites_fractional": [["Nd", 0.6895, 0.1788, 0.5882], ["O", 0.705, 0.4562, 0.9521], ["Nd", 0.0268, 0.1049, 0.003], ["O", 0.6006, 0.1556, 0.1148], ["O", 0.4726, 0.2819, 0.8714], ["O", 0.2844, 0.597, 0.2246], ["Nd", 0.3907, 0.1414, 0.1522], ["Nd", 0.3801, 0.4088, 0.3003], ["Nd", 0.2946, 0.9109, 0.9607], ["Nd", 0.7213, 0.7355, 0.2425], ["Nd", 0.6633, 0.2537, 0.9519], ["Sc", 0.9325, 0.321, 0.4941], ["Sc", 0.2613, 0.6234, 0.8783], ["O", 0.9623, 0.2911, 0.3321], ["O", 0.2337, 0.3017, 0.1937], ["O", 0.4759, 0.9377, 0.399], ["Sc", 0.4985, 0.7429, 0.4527], ["O", 0.6353, 0.6702, 0.839], ["Nd", 0.9688, 0.2693, 0.7634], ["O", 0.3382, 0.3813, 0.6721], ["O", 0.4825, 0.1101, 0.6277], ["N", 0.9468, 0.8517, 0.6535], ["O", 0.2546, 0.4476, 0.4539], ["O", 0.2552, 0.1512, 0.9761], ["Sc", 0.3376, 0.5406, 0.5781], ["N", 0.8153, 0.3604, 0.1444], ["Nd", 0.7966, 0.17, 0.2167], ["Sc", 0.6547, 0.9628, 0.381], ["O", 0.168, 0.6229, 0.5919], ["Sc", 0.1996, 0.3184, 0.577], ["O", 0.0382, 0.299, 0.9509], ["N", 0.4214, 0.9518, 0.1088], ["O", 0.3808, 0.608, 0.7366], ["O", 0.9975, 0.0948, 0.2045], ["O", 0.8893, 0.6507, 0.8648], ["Nd", 0.3519, 0.0877, 0.454], ["O", 0.761, 0.2098, 0.7805], ["O", 0.8955, 0.4459, 0.785], ["N", 0.301, 0.7234, 0.0108], ["Sc", 0.0915, 0.9495, 0.2198], ["Nd", 0.7902, 0.0188, 0.8156], ["O", 0.1266, 0.5361, 0.9654], ["Sc", 0.4499, 0.4322, 0.7986], ["O", 0.036, 0.5345, 0.2181], ["Nd", 0.2273, 0.3589, 0.0099], ["O", 0.6206, 0.7556, 0.0753], ["O", 0.3674, 0.4937, 0.9389], ["Nd", 0.7015, 0.522, 0.4905], ["O", 0.2217, 0.9641, 0.5529], ["O", 0.94, 0.5137, 0.4567], ["Sc", 0.1228, 0.1988, 0.2952], ["O", 0.0463, 0.3855, 0.6164], ["O", 0.6994, 0.968, 0.6418], ["O", 0.4257, 0.2293, 0.3349], ["O", 0.8112, 0.8718, 0.9425], ["O", 0.1773, 0.7585, 0.8083], ["O", 0.726, 0.9416, 0.2307], ["Nd", 0.2733, 0.8045, 0.6376], ["O", 0.3202, 0.7281, 0.4511], ["O", 0.8164, 0.1147, 0.0039], ["O", 0.1275, 0.7921, 0.2764], ["N", 0.5085, 0.5853, 0.5228], ["Nd", 0.1284, 0.6771, 0.1134], ["O", 0.3505, 0.9572, 0.7746], ["Nd", 0.9795, 0.5761, 0.648], ["Nd", 0.9941, 0.8248, 0.8419], ["Sc", 0.9017, 0.4498, 0.2811], ["O", 0.7654, 0.6438, 0.6353], ["Nd", 0.1496, 0.6114, 0.3853], ["Sc", 0.6924, 0.4772, 0.1352], ["O", 0.4972, 0.8073, 0.6293], ["Nd", 0.3478, 0.85, 0.2669], ["O", 0.1624, 0.1984, 0.4604], ["Nd", 0.0515, 0.0363, 0.6126], ["O", 0.717, 0.1162, 0.4033], ["Nd", 0.625, 0.9606, 0.0556], ["Sc", 0.522, 0.963, 0.71], ["O", 0.1653, 0.1955, 0.6983], ["Nd", 0.9272, 0.4733, 0.988], ["N", 0.233, 0.0418, 0.2762], ["O", 0.7593, 0.3454, 0.5146], ["O", 0.002, 0.0436, 0.8178], ["O", 0.5869, 0.0116, 0.8628], ["O", 0.0999, 0.91, 0.05], ["O", 0.9093, 0.1754, 0.5883], ["Sc", 0.7815, 0.817, 0.5975], ["O", 0.5134, 0.4516, 0.157], ["O", 0.7058, 0.8038, 0.4397], ["O", 0.8156, 0.6211, 0.0951], ["Nd", 0.4503, 0.6304, 0.0965], ["Sc", 0.7392, 0.5307, 0.8], ["Nd", 0.3412, 0.1566, 0.7834], ["O", 0.7373, 0.5381, 0.2989], ["Sc", 0.5502, 0.6536, 0.6915], ["O", 0.5189, 0.7224, 0.2819], ["O", 0.5996, 0.4748, 0.7138], ["Sc", 0.749, 0.7146, 0.9626]]}, "run_times": ["r²SCAN and HSE06 on the channel in our DFT code, 2 runs (3 to 12 atoms): 24 to 45 s each on 16 vCPUs (AMD EPYC, Intel Xeon).", "melt, quench and vibrations of the glass with PET-MAD, 6 runs (97 atoms): 1,267 to 1,972 s each on 4 vCPUs (AMD EPYC, Intel Xeon).", "r²SCAN relaxation of the glass in our DFT code, 6 runs (97 atoms): 132 to 431 s each on 16 vCPUs (AMD EPYC, Intel Xeon).", "levels of the glass in our DFT code, once with HSE06 and twice with dielectric-dependent PBE0, 6 runs (97 atoms): 214 to 606 s each on 16 vCPUs (AMD EPYC, Intel Xeon).", "melt and quench of the film with PET-MAD, 16 runs (133 atoms): 885 to 2,456 s each on 4 vCPUs (AMD EPYC, Intel Xeon).", "relaxation of the sheet on the film with PET-MAD and D3, 16 runs (169 atoms): 259 to 741 s each on 4 vCPUs (AMD EPYC, Intel Xeon).", "r²SCAN+rVV10 relaxation of the stack in our DFT code, 15 runs (169 atoms): 97 to 375 s each on 16 vCPUs (AMD EPYC, Intel Xeon).", "r²SCAN+rVV10 relaxation of the stack in our DFT code, with no result as it stopped with an error, 2 runs: 35 to 36 s each on 16 vCPUs (AMD EPYC)."]}